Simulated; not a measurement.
{"formula": "NiWO4", "space_group": "P2/c", "property": "relaxed structure and ground state", "method": {"name": "r²SCAN+rVV10", "program": "dft", "spin_orbit_shift_from": {"band gap": "r²SCAN+rVV10+SOC", "formation energy": "r²SCAN+rVV10+SOC"}, "in_general": "The crystal is relaxed with density functional theory in a plane-wave PAW code, using r²SCAN+rVV10, with spin. That is r²SCAN, a meta-GGA functional, with the nonlocal rVV10 term for dispersion forces. DFT starts from a learned potential's guess (PET-MAD or PET-OMat) where that lies near the starting structure, and from the starting structure too where the guess goes far. A few collinear magnetic orders are tried wherever a moment survives, and the relaxation keeps the starting symmetry unless such an order lowers it. All this is at 0 K, for perfectly ordered crystals, without zero-point energy, spin–orbit coupling or a Hubbard U."}, "structure": {"cell": {"a": 4.562, "b": 5.642, "c": 4.889, "beta": 89.73}, "sites": [["Ni", "2e", 0, 0.1566, 0.25], ["W", "2f", 0.5, 0.6804, 0.25], ["O", "4g", 0.2409, 0.1208, 0.5944], ["O", "4g", 0.2777, 0.3916, 0.0697]], "relaxed_in": "r²SCAN+rVV10", "starting_structure": "a measured one from the Crystallography Open Database", "before_relaxation": {"space_group": "P2/c", "cell": {"a": 4.599, "b": 5.661, "c": 4.907, "beta": 90.03}, "sites": [["Ni", "2e", 0, 0.1616, 0.25], ["W", "2f", 0.5, 0.6786, 0.25], ["O", "4g", 0.2356, 0.1228, 0.6047], ["O", "4g", 0.2759, 0.3895, 0.0796]]}}, "values": {"volume_Å3_per_atom": 10.49, "density_g_per_cm3": 8.09, "formation_energy_eV_per_atom": -2.033, "cohesive_energy_eV_per_atom": 6.15, "band_gap_eV": 2.14, "least_direct_gap_eV": 2.27, "formation_energy_with_spin_orbit_eV_per_atom": -2.024, "band_gap_with_spin_orbit_eV": 2.12, "magnetic_order": "antiferromagnetic", "net_spin_moment_μB_per_formula_unit": 0.0, "largest_atomic_spin_moment_μB": 1.63}, "measured": ["Measured at an unlisted temperature: a = 4.599 Å, b = 5.661 Å, c = 4.907 Å and β = 90.03° (Weitzel, Zeitschrift für Kristallographie 144, 238, 1976; COD 8103678). The relaxed volume is 1.5% smaller. In the measured cell, the relaxed fractional coordinates put every atom within 0.06 Å of its measured place."], "notes_on_the_results": {"notes": ["Relaxed NiWO₄: space group P2/c, 12 atoms in the primitive cell, 10.49 Å³ per atom, 8.09 g/cm³", "Neighbours: Ni has 6 O (4 at 2.03 and 2 at 2.06 Å) [NiO₆ octahedron, angles 81 to 99°]. W has 6 O (2 at 1.80, 2 at 1.90 and 2 at 2.11 Å) [WO₆ octahedron, uneven bonds, angles 75 to 103°]. O1 has 1 W at 1.80 Å and 2 Ni at 2.03 and 2.06 Å. O2 has 2 W at 1.90 and 2.11 Å and 1 Ni at 2.03 Å. The shortest Ni–Ni distance is 3.02 Å, W–W 3.18 Å and Ni–W 3.46 Å.", "Formation energy: −2.033 eV per atom, from ferromagnetic fcc Ni (space group Fm-3m), bcc W (space group Im-3m) and O₂ molecules.", "Cohesive energy: 6.15 eV per atom, from free atoms. The elements' own are Ni 4.91, W 8.40, O 2.85. The calculated values leave out spin–orbit coupling.", "Magnetism: antiferromagnetic, with no net moment. Spins are parallel out to 3.02 Å, and opposed in all of the Ni–Ni pairs at 4.56 Å and in none at 4.58 Å. The spins form alternating (100) layers, 4.6 Å apart. The moments within atomic spheres, whose radii are about 0.4 of each atom's shortest bond and so grow with it, are Ni ±1.63, O1 ±0.05 μB.", "This is the lowest state found from 13 collinear starts. On the structure relaxed from parallel spins, rougher runs with fewer k-points give the states these energies in meV per Ni, by the share of Ni–Ni pairs that are opposed: this order (none at 3.02 Å, all at 4.56 Å and none at 4.58 Å), −17.3; none at 3.02 Å, all at 4.56 Å and all at 4.58 Å, −9.2; none at 3.02 Å, none at 4.56 Å and all at 4.58 Å, −9.2; half at 3.02 Å, all at 4.56 Å and half at 4.58 Å, −8.8; all at 3.02 Å, none at 4.56 Å and all at 4.58 Å, −5.7; parallel, 0. With the full k-points, and relaxed only where that promised a gain, this state lies 17.3 meV per Ni below parallel spins. This order promised next to none, so its structure is the one to which the parallel start relaxed. The list leaves out further states, from −7.3 up.", "Band gap (r²SCAN+rVV10): 2.14 eV, indirect. The least direct gap is 2.27 eV. That is in the zone of the magnetic cell, which is twice as large as the crystal's primitive cell and folds its bands.", "Band gap in r²SCAN+rVV10, with spin–orbit coupling: 2.12 eV, against 2.14 eV without it.", "Spin moments in μB with the coupling (and without it, on the same k-mesh), started from the ground state's own along c: Ni 1.62 (1.63). Orbital moments aren't counted.", "In r²SCAN+rVV10 the coupling raises the formation energy by 0.009 eV per atom, to −2.024."]}, "run_times": {"this_calculation": ["r²SCAN+rVV10 single point, 13 runs: from 7 s (12 atoms, 48 k-points, light settings) to 36 s (24 atoms, 24 k-points, spin-polarised) on 4 vCPUs (Intel Xeon), summing to 3.9 min.", "r²SCAN+rVV10 single point, 9 runs (spin-polarised): from 8 s (24 atoms, 32 k-points, light settings) to 42 s (24 atoms, 150 k-points) on 16 vCPUs (Intel Xeon), summing to 3.1 min.", "r²SCAN+rVV10 relaxation (12 atoms, 72 k-points, spin-polarised, 8 steps): 2.2 min on 16 vCPUs (Intel Xeon).", "r²SCAN+rVV10 single point with band energies, 2 runs (24 atoms, 150 k-points, spin-polarised): 40 s (bands at 37 k-points) and 55 s (bands at 93 k-points) on 16 vCPUs (Intel Xeon).", "r²SCAN+rVV10+SOC single point with band energies (24 atoms, 24 k-points, bands at 14 k-points): 95 s on 16 vCPUs (Intel Xeon).", "Together these used 2.5 vCPU-hours."]}}